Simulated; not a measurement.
{"formula": "Hf2TiN2", "space_group": "C2/m", "property": "optical response and colour of a metal", "method": {"name": "r²SCAN", "program": "dft", "known_error": "In our tests on 21 metals, its reflectance near 633 nm missed the measured one by 4 percentage points in the median, but by 19 to 28 in copper, TiN and AuAl₂, and in an earlier test by 38 in VN."}, "notes": ["The spectrum is that of independent particles, without local fields or spin–orbit coupling. The free electrons' damping isn't calculated, but taken as 0.1 eV. The transitions between bands are smeared by 0.1 eV, and their lifetimes, which would smooth peaks and dips, are left out.", "A reflectance is a flat surface's at normal incidence, and the colour is that of its mirror reflection in daylight. They and ε are means over polarisations. The film is free-standing and has that mean ε, and the sunlight is AM1.5G. The sphere is far smaller than the wavelength, and a value for a range is a mean over photon energy.", "The lowest plasmon is taken as the first energy at which ε₁ rises through zero with an ε₂ under 2, or under 5 if that zero is sharp. The strongest peak of energy loss can lie far higher. Over 8 eV ε₁ often grazes zero, so the plasmon can be many eV wide, and another zero could have counted. Its energy hasn't been tested against measurement."], "values": {"unscreened_plasma_energy_of_free_electrons_eV": 3.38, "least_unscreened_plasma_energy_over_polarisations_eV": 2.54, "polarisation_of_plasmon_and_onset": "in the direction in which the crystal conducts best", "lowest_plasmon_eV": 18.6, "interband_onset_eV": null, "reflectance_percent": {"450 nm": 49, "550 nm": 50, "633 nm": 52, "650 nm": 53}, "permittivity_at_633_nm": {"ε1": -0.05, "ε2": 18}, "interband_ε2": {"0.5 eV": 45, "0.75 eV": 39, "1 eV": 30, "1.25 eV": 25, "1.5 eV": 23, "2 eV": 17, "3 eV": 11, "5 eV": 6.3}, "plasmonic_quality_−ε1/ε2_at_633_nm": 0.0, "colour_CIELAB": {"L*": 76, "a*": 1, "b*": 2, "C*": 2}, "sunlight_absorbed_by_an_opaque_piece_percent": 46, "daylight_through_a_10_nm_film_percent": 28, "width_of_hyperbolic_range_eV": 0.0, "absorption_of_a_small_sphere_in_water_um2_per_um3": {"400 to 700 nm": 17, "700 to 1350 nm": 5.5}, "mean_interband_ε2_from_800_to_2500_nm": 32}, "structure": {"cell": {"a": 10.046, "b": 4.618, "c": 6.15, "beta": 114.09}, "sites": [["Hf", "4i", 0.0182, 0, 0.2659], ["Hf", "4i", 0.3258, 0, 0.8957], ["Ti", "4i", 0.3525, 0, 0.3972], ["N", "4i", 0.1696, 0, 0.0856], ["N", "4i", 0.4943, 0, 0.7496]], "relaxed_in": "r²SCAN", "starting_structure": "a calculated one from the Alexandria database"}, "ground_state": {"method": "r²SCAN", "program": "dft", "energy_above_hull_meV_per_atom": 28, "magnetic_order": "none"}, "notes_on_the_results": {"notes": ["The free electrons' plasma energy is 3.38 eV (4.1 at 17° from c, 3.4 at 41° from a and 2.5 along b). The plasmon is given for light polarised in the direction in which the crystal conducts best. That polarisation's ε₁ first rises through zero at 1.22 eV, but with an ε₂ of 28 that is too damped to count as a plasmon. The lowest zero that is sharp, or has little loss, is the plasmon at 18.60 eV.", "For light polarised in the direction in which the crystal conducts best, the ε₂ of the transitions between bands is already over 1 at 0.3 eV, the lowest energy that is looked at, so no onset is given. A clear window, in which it stays under 1 just above the plasmon, is looked for only where the plasmon lies under 5 eV.", "At 633 nm, by axis, ε is −4.2 + 21i at 10° from c, −2.0 + 17i at 14° from a and 6.0 + 16i along b. Depending on the polarisation, the reflectance runs from 45 to 59%, a contrast of 13 points by the unrounded values.", "The absorption of a small sphere of it in water has no strong, clear peak between 0.5 and 5 eV, but rises to 51 μm² per μm³ by 5 eV. The sphere's plasmon needs ε₁ near −3.5 and a small ε₂.", "From 0.42 eV to 4.09 eV, ε₁ is negative for one polarisation and positive for another, and that is the widest of several such stretches. But to count as hyperbolic it has to be larger in size than ε₂ in both, and no such range is 0.05 eV wide. Within that stretch it comes nearest at 1.56 eV, where ε is −6.8 + 25i at 42° from a and 8.1 + 16i along b."]}, "run_times": {"this_property": ["r²SCAN single point with independent-particle optics (10 atoms, 480 k-points, 72 empty bands): 20 min on 16 vCPUs (AMD EPYC)."]}}